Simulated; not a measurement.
{"title": "Selective deposition: a molecule's loss from a full layer of hexyne [3-hexyne] on bare Mo(110), by H₂ [hydrogen]", "notation": "A star marks what is bound to the surface. Where an atom or a bond is called the face's, it may be the layer's.", "scope": "Only a few sorts of loss were searched, and “the by-product” is whatever leaves the layer. The co-reactant has to react within the layer. Any that splits elsewhere on the metal and diffuses in is left out. No other isomer of what leaves was searched.", "series": [{"series": "Selective deposition: a molecule's loss from a layer of hexyne [3-hexyne] on each surface, by H₂ [hydrogen]", "what_changes": "the surface"}, {"series": "Selective deposition: a molecule's loss from a layer of each inhibitor on bare Mo(110), by H₂ [hydrogen]", "what_changes": "the inhibitor"}, {"series": "Selective deposition: a molecule's loss from a layer of hexyne [3-hexyne] on bare Mo(110), by each co-reactant", "what_changes": "the co-reactant"}], "method": {"slab": "The slab was cut from the bulk crystal, with 4 atomic layers. The lowest 2 are held at the bulk's places. Its pattern was then repeated in a wider cell. It carries a layer of C₆H₉ from hexyne, held by C–Mo bonds (hexyne → C₆H₉* + ½ H₂), with 5 in the cell, or 3.3 per nm². Learned potentials proposed that packing, and it's full by our own criterion. For each sort of loss up to three molecules were tried, from the half that the potential finds better held (or the nearest pairs, for a disulfide), and the easiest is given. A weaker one may go sooner, and the last ones later. For this record DFT relaxed all but the 44 held atoms of the slab's 163 (Mo₈₈C₃₀H₄₅), in a periodic cell of 12.96 by 13.34 Å at 117° (1.54 nm²) that is 27.5 Å high.", "dft": "Plane-wave PAW DFT, with a cutoff of 510 eV (around which the plane waves fade out), a 2×2 mesh of k-points shifted from Γ by 0.5 and 0.5 of a step, Gaussian smearing of 0.2 eV and a dipole correction. Each gas is one molecule in a box, at the same cutoff. Structures were converged on r²SCAN+rVV10's own forces, to 0.03 eV/Å unless a doubt says otherwise, by our optimiser, in which a learned potential only chooses the next point. Each energy is then a single point with a search for lower electronic states, magnetic ones included. The values in optB88-vdW, rev-vdW-DF2 and RPBE are such single points on r²SCAN+rVV10's structures, and not those methods' own minima or saddles. RPBE has no dispersion term, so can put a state that dispersion binds, as it does a large adsorbed molecule, far too high.", "search_for_poses": "The bound state is the lowest unreacted one that the searches for reactions met, so only places near the reacting sites were tried.", "search_for_reactions": "The sorts of reaction were chosen by rule, from the molecule's groups and the face's sites. Each was searched with the potential PET-MAD (PET-MAD-S 1.6, learned from r²SCAN without spin), with D3(BJ) added, from many docked starts at a few sites of each kind, by climbing from half-made bonds and by driving them. DFT followed the likeliest paths of the likeliest sorts, going by their tops and by how firmly their products are held. A product is its own path's, and a lower one may lie at another site. A saddle has a negative curvature in DFT, and was followed down on both sides. No barrier was searched for between the gas, the bound state and a path's own start. A lower path, or another reaction altogether, may exist.", "warnings": "The optimiser's points go through the program's interface for dynamics, which can warn of a trajectory's energy whenever the search jumps to an unrelated structure. A real change of electronic state at a given structure shows against its single point, and is then listed as a doubt.", "states": "All of these are r²SCAN+rVV10's, unless a key names another method. An atom's number is its place in the cell, and a bonded neighbour is any atom within about 1.3 times the sum of the covalent radii, which at a saddle can be a mere contact. Energies count from the surface before the step, with any arriving gas far away. An imaginary wavenumber is from DFT's curvature along a direction that the optimiser's model gave, so its size is a lower limit. Where a molecule has no bound empty level, its LUMO is a state of its box. A d band's centre is taken from 10 eV below the Fermi level to 5 eV above. The dipole is the whole cell's, and is positive where its positive end is on top. Lists of vibrations hold the other atoms still, and so can give a smaller imaginary one. Positions are those of the molecule and the atoms that hold it, with the vacuum along +z."}, "known_errors": ["This method's transition states missed our check against measurements: r²SCAN+rVV10 put 18 of 19, mostly of small molecules on silicon and metals, lower against the gas than experiments do, and was off by 0.38 eV on average (76% of their mean size, or 3.7 decades in a rate at 250 °C), and rev-vdW-DF2 by 0.30 eV (59%). A second check judged r²SCAN+rVV10's mean errors by pass marks that we fixed beforehand. Its measurements are mostly of small molecules, and its desorptions mostly of weakly bound ones, near 200 K. The 55 free-energy barriers to desorption from metals were 22% off, mostly too high, which passes, but is no better than guessing one value for all (rev-vdW-DF2 was 30% off, mostly too low, and misses). Without Au and Ag r²SCAN+rVV10's error is 32%, which would miss. The 31 on bare oxides and graphite were 18% off, which passes (rev-vdW-DF2 was 29% off, and misses). The 20 prefactors of desorption were 1.5 decades off, mostly too high, which only just passes, but is no better than guessing one value for all. The 16 free-energy barriers to a first reaction on metals were 26% off, mostly too low, which misses (rev-vdW-DF2 was 26% off, mostly too low, and misses). The 14 free-energy barriers to a layer's decomposition on metals were 51% off, mostly too high, which misses, and is no better than guessing one value for all (rev-vdW-DF2 was 50% off, and misses). The worst was four times too high, in a perfect layer that left its fragments no free site, and 3 more layers gave no value. The 10 chances that a precursor reacts at a collision were 4.2 decades off, too high in 8, which misses, and is no better than guessing one value for all (rev-vdW-DF2 was 4.0 decades off, too high in 8, and misses). About half of those references are our estimates from the dose that saturates a face, whereas the calculation is for its best site. The 12 chances that H₂ or CH₄ reacts at a collision with a metal were 1.6 decades off, too high in 12, which passes (rev-vdW-DF2 was 1.0 decades off, too high in 10, and passes). The 43 full layers' densities were 27% off, which misses. On metals the outcome was right for 42 of 43 molecules that react on heating, and 18 of 27 that leave whole, which misses. Another 5 of its slowest cases hadn't ended. No rate was checked for a precursor of Mo, Ru or Hf, on a native oxide, or for any precursor on a layer.", "Outside the rates, energies are electronic ones, extrapolated to no smearing, with no zero-point, thermal or entropy terms and no spin–orbit coupling. They hold for this slab and coverage, and the slab's size wasn't varied for this case.", "The layer is one small, perfect patch, and its neighbours' rearranging adds noise to every energy. A molecule beside a gap, a step or an earlier loss may go much sooner. One that has made further bonds to the face or to its neighbours, which this layer leaves out, may go much later.", "These are calculated steps on ideal slabs, and no forecast of whether or where a film grows, even where the methods agree. A rule that we built on such steps called 22 of 50 published cases of selective deposition rightly (44%), where always saying “no selectivity” gets 25."], "doubts": ["Some of these results are doubtful; see the notes after them."], "binding": {"reference": "The binding counts from another form of the surface, 0.07 eV below the prepared one in r²SCAN+rVV10, which was met in this search, so that the surface's own rearrangement isn't taken for binding. “The surface alone” below is that form, whose levels and dipole can differ from the prepared one's.", "value": {"quantity": "adsorption energy, which is negative where it binds. With its sign turned it's the barrier to desorption, if none lies in the way of adsorption", "eV": {"r²SCAN+rVV10": -0.17, "optB88-vdW": -0.01, "rev-vdW-DF2": -0.07, "RPBE": 0.21}, "agreement": "The slab's 3 methods with dispersion agree on the sign, and span 0.16 eV, or 94% of r²SCAN+rVV10's value. RPBE, without dispersion, has the opposite sign to r²SCAN+rVV10."}, "held_by": "2 bonds between its H and the face's Mo", "shortest_distances_Å": {"its H to the face's Mo": 1.87}, "its_most_stretched_bond": "H–H, by 16%", "states": {"the surface alone": {"bonded_neighbours_Å": {"Mo85": "10 Mo at 2.62 to 3.26"}, "bader_charges_e": {"Mo85": -0.07}, "work_function_eV": 3.39, "d_band_centres_from_the_fermi_level_eV": {"Mo85": -0.32}, "dipole_e_Å": 1.23}, "the free molecule": {"bonded_neighbours_Å": {"H164": "H165 0.74", "H165": "H164 0.74"}, "bader_charges_e": {"H164": 0.0, "H165": 0.0}, "homo_lumo_gap_eV": {"r²SCAN+rVV10": 10.91}}, "the bound molecule": {"bonded_neighbours_Å": {"Mo85": "H164 1.87, H165 1.87, 10 Mo at 2.67 to 3.25", "H164": "H165 0.86, Mo85 1.87", "H165": "H164 0.86, Mo85 1.87"}, "bader_charges_e": {"Mo85": 0.06, "H164": -0.07, "H165": -0.08, "sum over the atoms from the gas": -0.15}, "work_function_eV": 3.38, "dipole_e_Å": 1.24}}, "vibrations": {"method": "r²SCAN+rVV10, harmonic, with imaginary wavenumbers written as negative", "moving_atoms": "H2", "zero_point_energy_less_the_reactants_eV": 0.11, "wavenumbers_per_cm": [2672, 1620, 944, 399, 330, 231]}, "positions_Å": "Mo85 0.38 2.71 12.62; H164 0.41 3.16 14.43; H165 0.12 2.35 14.43"}, "reactions": [{"sort": "the group's replacement by the co-reactant", "equation": "C₆H₉* + H₂ → hexyne + H*", "reacting_bonds": {"where_the_path's_search_began": "at a Mo atom bonded to two C and ten Mo, for the first molecule that was tried", "bonds_to_form": ["H165–C105"], "bonds_to_break": ["H164–H165"], "pairs_that_the_search_drew_together": ["H164–Mo74"], "bonds_free_to_break_or_stay": ["C105–Mo73", "C105–Mo74", "C106–Mo74", "C106–Mo78", "C106–Mo79", "C107–Mo78", "C107–Mo79", "C107–Mo83"]}, "outcome": "Three saddles were found on the path.", "doubts": ["Some of these results are doubtful; see the notes after them."], "reference": "Its energies count from another form of the surface, 0.07 eV below the prepared one in r²SCAN+rVV10.", "values": [{"quantity": "barrier, from the bound molecule to the highest saddle"}, {"quantity": "energy of the highest saddle, from the reactants apart", "eV": {"r²SCAN+rVV10": 0.5, "optB88-vdW": 0.49, "rev-vdW-DF2": 0.51, "RPBE": 0.71}, "agreement": "The slab's 3 methods with dispersion agree on the sign, and span 0.02 eV, or 4% of r²SCAN+rVV10's value. RPBE, without dispersion, has the same sign as r²SCAN+rVV10."}, {"quantity": "reaction energy with all the products on the surface, from the reactants apart", "eV": {"r²SCAN+rVV10": -1.22, "optB88-vdW": -1.0, "rev-vdW-DF2": -1.0, "RPBE": -0.79}, "agreement": "The slab's 3 methods with dispersion agree on the sign, and span 0.22 eV, or 18% of r²SCAN+rVV10's value. RPBE, without dispersion, has the same sign as r²SCAN+rVV10."}, {"quantity": "reaction energy with the by-product in the gas, from the reactants apart", "eV": {"r²SCAN+rVV10": 1.8, "optB88-vdW": 1.59, "rev-vdW-DF2": 1.67, "RPBE": -0.63}, "agreement": "The slab's 3 methods with dispersion agree on the sign, and span 0.21 eV, or 12% of r²SCAN+rVV10's value. RPBE, without dispersion, has the opposite sign to r²SCAN+rVV10."}, {"quantity": "desorption energy of the by-product, which includes the surface's relaxation afterwards, with no barrier searched for", "eV": {"r²SCAN+rVV10": 3.02, "optB88-vdW": 2.59, "rev-vdW-DF2": 2.67, "RPBE": 0.16}, "agreement": "The slab's 3 methods with dispersion agree on the sign, and span 0.43 eV, or 14% of r²SCAN+rVV10's value. RPBE, without dispersion, has the same sign as r²SCAN+rVV10."}], "notes": ["The search met a form of the surface 0.07 eV below the one that it began from, and energies count from the lower. A state that doesn't share that form may be too high by about as much.", "Where two minima follow each other on the path, the saddle between them wasn't located. They can differ in conformation or in bonding."], "states": [{"state": "the path's start", "is": "a minimum", "energy_eV": 0.12, "lengths_Å": {"H165–C105": 6.22, "H164–H165": 0.74, "H164–Mo74": 7.42, "C105–Mo73": 2.59, "C105–Mo74": 2.24, "C106–Mo74": 2.23, "C106–Mo78": 2.15, "C106–Mo79": 2.22, "C107–Mo78": 2.17, "C107–Mo79": 2.2, "C107–Mo83": 2.32}, "bonded_neighbours_Å": {"Mo73": "H113 2.05, C105 2.59, 10 Mo at 2.63 to 3.20", "Mo74": "C106 2.23, C105 2.24, 10 Mo at 2.66 to 3.31", "Mo78": "C106 2.15, C107 2.17, 10 Mo at 2.52 to 3.10", "Mo79": "C152 2.16, C107 2.20, C106 2.22, 10 Mo at 2.67 to 3.26", "Mo83": "C107 2.32, 10 Mo at 2.67 to 3.18", "C105": "H113 1.14, C106 1.47, C104 1.52, Mo74 2.24, Mo73 2.59", "C106": "C107 1.44, C105 1.47, Mo78 2.15, Mo79 2.22, Mo74 2.23", "C107": "C106 1.44, C108 1.51, Mo78 2.17, Mo79 2.20, Mo83 2.32", "H164": "H165 0.74", "H165": "H164 0.74"}, "bader_charges_e": {"Mo73": 0.14, "Mo74": 0.37, "Mo78": 0.3, "Mo83": 0.21, "C105": -0.23, "C106": -0.65, "C107": -0.59, "H164": 0.0, "H165": 0.0, "sum over the atoms from the gas": 0.0}, "work_function_eV": 3.41, "dipole_e_Å": 1.22}, {"state": "saddle 1", "is": "a saddle", "energy_eV": 0.5, "lengths_Å": {"H165–C105": 4.42, "H164–H165": 0.74, "H164–Mo74": 4.94, "C105–Mo73": 2.58, "C105–Mo74": 2.24, "C106–Mo74": 2.24, "C106–Mo78": 2.15, "C106–Mo79": 2.22, "C107–Mo78": 2.16, "C107–Mo79": 2.2, "C107–Mo83": 2.32}, "angles_deg": {"H164–H165–C105": 115, "Mo73–C105–H165": 139, "Mo74–C105–H165": 73}, "imaginary_wavenumber_per_cm": 155, "bonded_neighbours_Å": {"Mo73": "H113 2.05, C105 2.58, 10 Mo at 2.62 to 3.20", "Mo74": "C105 2.24, C106 2.24, 10 Mo at 2.67 to 3.30", "Mo78": "C106 2.15, C107 2.16, 10 Mo at 2.51 to 3.10", "Mo79": "C152 2.16, C107 2.20, C106 2.22, 10 Mo at 2.66 to 3.29", "Mo83": "C107 2.32, C108 2.69, 10 Mo at 2.67 to 3.17", "C105": "H113 1.14, C106 1.47, C104 1.51, Mo74 2.24, Mo73 2.58", "C106": "C107 1.44, C105 1.47, Mo78 2.15, Mo79 2.22, Mo74 2.24", "C107": "C106 1.44, C108 1.51, Mo78 2.16, Mo79 2.20, Mo83 2.32", "H164": "H165 0.74", "H165": "H164 0.74"}, "bader_charges_e": {"Mo73": 0.14, "Mo74": 0.36, "Mo78": 0.3, "Mo79": 0.68, "Mo83": 0.21, "C105": -0.23, "C106": -0.65, "C107": -0.59, "H164": -0.01, "H165": 0.0}, "work_function_eV": 3.41, "dipole_e_Å": 1.22}, {"state": "intermediate 1", "is": "a minimum", "energy_eV": -0.17, "lengths_Å": {"H165–C105": 4.34, "H164–H165": 0.86, "H164–Mo74": 2.9, "C105–Mo73": 2.58, "C105–Mo74": 2.23, "C106–Mo74": 2.23, "C106–Mo78": 2.16, "C106–Mo79": 2.22, "C107–Mo78": 2.16, "C107–Mo79": 2.21, "C107–Mo83": 2.31}, "bonded_neighbours_Å": {"Mo73": "H113 2.06, C105 2.58, 10 Mo at 2.62 to 3.20", "Mo74": "C106 2.23, C105 2.23, 10 Mo at 2.68 to 3.31", "Mo78": "C106 2.16, C107 2.16, 10 Mo at 2.51 to 3.10", "Mo79": "C152 2.15, C107 2.21, C106 2.22, 10 Mo at 2.66 to 3.26", "Mo83": "C107 2.31, 10 Mo at 2.67 to 3.17", "C105": "H113 1.14, C106 1.47, C104 1.52, Mo74 2.23, Mo73 2.58", "C106": "C107 1.44, C105 1.47, Mo78 2.16, Mo79 2.22, Mo74 2.23", "C107": "C106 1.44, C108 1.51, Mo78 2.16, Mo79 2.21, Mo83 2.31", "H164": "H165 0.86, Mo85 1.87", "H165": "H164 0.86, Mo85 1.87"}, "bader_charges_e": {"Mo73": 0.14, "Mo74": 0.4, "Mo78": 0.3, "Mo79": 0.7, "Mo83": 0.21, "C105": -0.24, "C106": -0.66, "C107": -0.59, "H164": -0.07, "H165": -0.08}, "work_function_eV": 3.38, "dipole_e_Å": 1.24, "other_bonds_since_the_reactants": "Mo85–H164 and Mo85–H165 formed"}, {"state": "intermediate 2", "is": "a minimum", "energy_eV": -0.89, "lengths_Å": {"H165–C105": 3.2, "H164–H165": 1.95, "H164–Mo74": 1.94, "C105–Mo73": 2.66, "C105–Mo74": 2.25, "C106–Mo74": 2.34, "C106–Mo78": 2.07, "C106–Mo79": 2.35, "C107–Mo78": 2.2, "C107–Mo79": 2.2, "C107–Mo83": 2.35}, "bonded_neighbours_Å": {"Mo73": "H113 2.07, 10 Mo at 2.63 to 3.21, C105 2.66", "Mo74": "H164 1.94, H165 2.01, C105 2.25, C106 2.34, 10 Mo at 2.70 to 3.32", "Mo78": "C106 2.07, C107 2.20, 10 Mo at 2.51 to 3.13", "Mo79": "H164 1.93, C152 2.15, C107 2.20, C106 2.35, 10 Mo at 2.66 to 3.27", "Mo83": "C107 2.35, 10 Mo at 2.67 to 3.18", "C105": "H113 1.13, C106 1.45, C104 1.51, Mo74 2.25, Mo73 2.66", "C106": "C107 1.42, C105 1.45, Mo78 2.07, Mo74 2.34, Mo79 2.35", "C107": "C106 1.42, C108 1.51, Mo78 2.20, Mo79 2.20, Mo83 2.35", "H164": "Mo79 1.93, Mo74 1.94, Mo85 1.94", "H165": "Mo80 1.90, Mo85 1.92, Mo74 2.01"}, "bader_charges_e": {"Mo73": 0.12, "Mo74": 0.56, "Mo78": 0.29, "Mo79": 0.74, "Mo83": 0.19, "C105": -0.2, "C106": -0.59, "C107": -0.55, "H164": -0.41, "H165": -0.44}, "work_function_eV": 3.37, "dipole_e_Å": 1.25, "other_bonds_since_the_reactants": "Mo74–H165, Mo79–H164, Mo80–H165, Mo85–H164 and Mo85–H165 formed"}, {"state": "saddle 2", "is": "a saddle", "energy_eV": -0.72, "lengths_Å": {"H165–C105": 2.94, "H164–H165": 2.21, "H164–Mo74": 1.9, "C105–Mo73": 2.65, "C105–Mo74": 2.25, "C106–Mo74": 2.32, "C106–Mo78": 2.07, "C106–Mo79": 2.35, "C107–Mo78": 2.2, "C107–Mo79": 2.2, "C107–Mo83": 2.34}, "angles_deg": {"H164–H165–C105": 64, "Mo73–C105–H165": 88, "Mo74–C105–H165": 39}, "imaginary_wavenumber_per_cm": 585, "bonded_neighbours_Å": {"Mo73": "H113 2.07, 10 Mo at 2.62 to 3.21, C105 2.65", "Mo74": "H165 1.84, H164 1.90, C105 2.25, C106 2.32, 10 Mo at 2.68 to 3.36", "Mo78": "C106 2.07, C107 2.20, 10 Mo at 2.51 to 3.11", "Mo79": "H164 2.02, C152 2.15, C107 2.20, C106 2.35, 10 Mo at 2.65 to 3.28", "Mo83": "C107 2.34, 10 Mo at 2.67 to 3.18", "C105": "H113 1.13, C106 1.45, C104 1.51, Mo74 2.25, Mo73 2.65", "C106": "C107 1.42, C105 1.45, Mo78 2.07, Mo74 2.32, Mo79 2.35", "C107": "C106 1.42, C108 1.51, Mo78 2.20, Mo79 2.20, Mo83 2.34", "H164": "Mo74 1.90, Mo85 1.95, Mo79 2.02", "H165": "Mo74 1.84, Mo80 1.90"}, "bader_charges_e": {"Mo73": 0.11, "Mo74": 0.58, "Mo78": 0.29, "Mo79": 0.73, "Mo83": 0.2, "C105": -0.19, "C106": -0.6, "C107": -0.55, "H164": -0.43, "H165": -0.43}, "work_function_eV": 3.36, "dipole_e_Å": 1.26, "other_bonds_since_the_reactants": "Mo80–H165 and Mo85–H164 formed"}, {"state": "intermediate 3", "is": "a minimum", "energy_eV": -0.82, "lengths_Å": {"H165–C105": 2.79, "H164–H165": 2.42, "H164–Mo74": 1.87, "C105–Mo73": 2.65, "C105–Mo74": 2.24, "C106–Mo74": 2.31, "C106–Mo78": 2.07, "C106–Mo79": 2.35, "C107–Mo78": 2.21, "C107–Mo79": 2.19, "C107–Mo83": 2.34}, "other_bonds_since_the_reactants": "Mo70–H165, Mo74–H165, Mo80–H165 and Mo85–H164 formed"}, {"state": "intermediate 4", "is": "a minimum", "energy_eV": -1.17, "lengths_Å": {"H165–C105": 2.44, "H164–H165": 2.83, "H164–Mo74": 1.96, "C105–Mo73": 3.4, "C105–Mo74": 2.35, "C106–Mo74": 2.24, "C106–Mo78": 2.16, "C106–Mo79": 2.28, "C107–Mo78": 2.18, "C107–Mo79": 2.19, "C107–Mo83": 2.27}, "bonded_neighbours_Å": {"Mo73": "H165 2.03, 10 Mo at 2.60 to 3.19", "Mo74": "H165 1.94, H164 1.96, C106 2.24, C105 2.35, 10 Mo at 2.72 to 3.33", "Mo78": "C106 2.16, C107 2.18, 10 Mo at 2.52 to 3.13", "Mo79": "C152 2.15, C107 2.19, C106 2.28, 10 Mo at 2.64 to 3.27", "Mo83": "H114 2.17, C107 2.27, C108 2.67, 10 Mo at 2.67 to 3.16", "C105": "H113 1.08, C106 1.43, C104 1.51, Mo74 2.35", "C106": "C105 1.43, C107 1.44, Mo78 2.16, Mo74 2.24, Mo79 2.28", "C107": "C106 1.44, C108 1.51, Mo78 2.18, Mo79 2.19, Mo83 2.27", "H164": "Mo85 1.91, Mo74 1.96, Mo80 2.01", "H165": "Mo70 1.91, Mo74 1.94, Mo73 2.03"}, "bader_charges_e": {"Mo73": 0.13, "Mo74": 0.63, "Mo78": 0.32, "Mo79": 0.64, "Mo83": 0.22, "C105": -0.14, "C106": -0.63, "C107": -0.6, "H164": -0.47, "H165": -0.46}, "work_function_eV": 3.42, "dipole_e_Å": 1.21, "other_bonds_since_the_reactants": "Mo70–H165, Mo73–H165, Mo74–H165, Mo80–H164 and Mo85–H164 formed, and Mo73–H113 parted"}, {"state": "saddle 3", "is": "a saddle", "energy_eV": -0.68, "lengths_Å": {"H165–C105": 1.6, "H164–H165": 2.43, "H164–Mo74": 1.96, "C105–Mo73": 3.19, "C105–Mo74": 2.4, "C106–Mo74": 2.21, "C106–Mo78": 2.17, "C106–Mo79": 2.25, "C107–Mo78": 2.15, "C107–Mo79": 2.2, "C107–Mo83": 2.31}, "angles_deg": {"H164–H165–C105": 98, "Mo73–C105–H165": 53, "Mo74–C105–H165": 50}, "imaginary_wavenumber_per_cm": 1049, "bonded_neighbours_Å": {"Mo73": "10 Mo at 2.60 to 3.17", "Mo74": "H165 1.83, H164 1.96, C106 2.21, C105 2.40, 10 Mo at 2.72 to 3.31", "Mo78": "C107 2.15, C106 2.17, 10 Mo at 2.52 to 3.12", "Mo79": "C152 2.14, C107 2.20, C106 2.25, 10 Mo at 2.64 to 3.28", "Mo83": "C107 2.31, 10 Mo at 2.66 to 3.17", "C105": "H113 1.09, C106 1.46, C104 1.51, Mo74 2.40", "C106": "C107 1.45, C105 1.46, Mo78 2.17, Mo74 2.21, Mo79 2.25", "C107": "C106 1.45, C108 1.51, Mo78 2.15, Mo79 2.20, Mo83 2.31", "H164": "Mo85 1.90, Mo74 1.96, Mo80 2.03", "H165": "Mo74 1.83"}, "bader_charges_e": {"Mo73": 0.05, "Mo74": 0.52, "Mo78": 0.3, "Mo83": 0.21, "C105": -0.08, "C106": -0.64, "C107": -0.59, "H164": -0.47, "H165": -0.2}, "work_function_eV": 3.33, "dipole_e_Å": 1.29, "other_bonds_since_the_reactants": "Mo80–H164 and Mo85–H164 formed, and Mo73–H113 parted"}, {"state": "the path's end", "is": "a minimum", "energy_eV": -1.22, "lengths_Å": {"H165–C105": 1.13, "H164–H165": 2.5, "H164–Mo74": 1.98, "C105–Mo73": 3.51, "C105–Mo74": 2.74, "C106–Mo74": 2.27, "C106–Mo78": 2.25, "C106–Mo79": 2.22, "C107–Mo78": 2.15, "C107–Mo79": 2.24, "C107–Mo83": 2.34}, "bonded_neighbours_Å": {"Mo73": "10 Mo at 2.60 to 3.16", "Mo74": "H164 1.98, C106 2.27, 10 Mo at 2.69 to 3.29", "Mo78": "C107 2.15, C106 2.25, 10 Mo at 2.52 to 3.15", "Mo79": "C152 2.15, C106 2.22, C107 2.24, 10 Mo at 2.66 to 3.27", "Mo83": "C107 2.34, 10 Mo at 2.65 to 3.19", "C105": "H113 1.09, H165 1.13, C106 1.52, C104 1.53", "C106": "C107 1.43, C105 1.52, Mo79 2.22, Mo78 2.25, Mo74 2.27", "C107": "C106 1.43, C108 1.51, Mo78 2.15, Mo79 2.24, Mo83 2.34", "H164": "Mo85 1.90, Mo74 1.98, Mo80 1.99", "H165": "C105 1.13"}, "bader_charges_e": {"Mo73": 0.0, "Mo74": 0.37, "Mo78": 0.3, "Mo79": 0.68, "Mo83": 0.21, "C105": 0.03, "C106": -0.63, "C107": -0.61, "H164": -0.48, "H165": -0.06}, "work_function_eV": 3.32, "dipole_e_Å": 1.29, "other_bonds_since_the_reactants": "Mo80–H164 and Mo85–H164 formed, and Mo73–H113 parted"}, {"state": "the surface after the step", "is": "a minimum", "lengths_Å": {"H164–Mo74": 1.96}, "bonded_neighbours_Å": {"Mo73": "10 Mo at 2.62 to 3.16", "Mo74": "H164 1.96, 10 Mo at 2.64 to 3.17", "Mo78": "10 Mo at 2.60 to 3.16", "Mo79": "C152 2.13, 10 Mo at 2.68 to 3.17", "Mo83": "10 Mo at 2.62 to 3.16", "H164": "Mo85 1.89, Mo74 1.96, Mo80 2.00"}, "bader_charges_e": {"Mo73": -0.03, "Mo74": 0.07, "Mo78": -0.12, "Mo79": 0.29, "Mo83": -0.08, "H164": -0.47}, "work_function_eV": 3.6, "dipole_e_Å": 1.07, "other_bonds_since_the_reactants": "Mo80–H164 and Mo85–H164 formed"}, {"state": "the leaving gas", "is": "a molecule of C₆H₁₀", "lengths_Å": {"H165–C105": 1.09}, "bonded_neighbours_Å": {"C105": "H165 1.09, H113 1.09, C106 1.45, C104 1.53", "C106": "C107 1.21, C105 1.45", "C107": "C106 1.21, C108 1.45", "H165": "C105 1.09"}, "bader_charges_e": {"C105": 0.15, "C106": -0.21, "C107": -0.21, "H165": 0.01}, "homo_lumo_gap_eV": {"r²SCAN+rVV10": 5.93}}], "vibrations_at_its_top": {"method": "r²SCAN+rVV10, harmonic, with imaginary wavenumbers written as negative", "moving_atoms": "C6H11", "zero_point_energy_less_the_reactants_eV": 0.09, "wavenumbers_per_cm": [4365, 3114, 3104, 3094, 3064, 3056, 3016, 2983, 2622, 2530, 1490, 1479, 1471, 1465, 1456, 1393, 1374, 1371, 1344, 1301, 1274, 1132, 1080, 1069, 1055, 1024, 989, 950, 875, 764, 690, 628, 620, 494, 452, 410, 409, 340, 338, 321, 301, 300, 289, 261, 228, 209, 193, 149, 117, 85, -158]}, "positions_Å": {"saddle 1": "Mo73 1.22 8.12 12.64; Mo74 0.65 5.48 12.71; Mo78 -1.53 7.68 12.49; Mo79 -1.97 4.79 12.80; Mo83 -4.15 6.97 12.67; C104 0.81 6.25 15.99; C105 0.37 6.66 14.59; C106 -0.95 6.32 14.05; C107 -2.37 6.52 14.10; C108 -3.32 6.87 15.23; C109 -2.75 7.82 16.26; H110 0.41 6.95 16.74; H111 1.89 6.24 16.08; H112 0.43 5.26 16.24; H113 0.54 7.78 14.55; H114 -4.25 7.35 14.82; H115 -3.70 5.97 15.71; H116 -1.89 7.37 16.77; H117 -3.50 8.08 17.01; H118 -2.41 8.74 15.78; H164 0.07 2.22 16.38; H165 0.07 2.37 15.65", "the surface after the step": "Mo73 1.15 8.07 12.57; Mo74 0.77 5.39 12.59; Mo78 -1.53 7.53 12.58; Mo79 -1.89 4.87 12.66; Mo80 3.06 3.20 12.74; Mo83 -4.19 7.03 12.58; Mo85 0.39 2.66 12.59; H164 1.40 3.86 13.64"}, "notes_on_the_results": {"doubts": ["H164–H165 parted between intermediate 1 and intermediate 2, where no saddle was located, so the saddles given are those of other parts of the step.", "At saddle 1 none of the step's own bonds is clearly forming or breaking: each is either well beyond a bond's length or little changed by the unstable mode, in which H164 moves most. So it's either a very loose saddle or that of another motion on the way, such as a group's turning. Values that rest on it are this path's, and a better path may lie lower."]}}], "rates": {"about": "Rates are by transition-state theory, from each named method's energies on r²SCAN+rVV10's structures, with a value for each temperature. The spread is the range of the methods' logarithms. rev-vdW-DF2 and optB88-vdW are close kin, so their agreement shows little. Gases are ideal, with their translation, rigid rotation, symmetry number and spin. Calculated vibrations are r²SCAN+rVV10's harmonic ones, of the whole molecule and of the surface's light atoms that it engages. A small imaginary one counts as real, and any under 50 cm⁻¹ is raised to that. Every site is taken to cover 0.2 nm², to match the calculated one, to ignore its neighbours and to trap each molecule that strikes it while it's empty. Desorption follows from that by detailed balance. “At once” marks a constant over kT/h, about 10¹³ s⁻¹, where this theory fails and no spread is given. A reaction's rate is how fast an unreacted site is converted for good, if that were its only reaction. A layer's group that leaves as a molecule counts as lost only once it's in the gas. The rate includes the wait for a molecule, so it can't exceed the collisions, and methods that all reach that limit may still differ on the barrier. Tunnelling, other conformers and a weakly bound molecule's free gliding are left out, so the spread isn't the whole error. These are single steps on an ideal face, and not rates of growth.", "celsius": [150, 250, 350, 450], "gas_pressure_Pa": 10, "log10_collisions_with_a_site_per_second": [5.3, 5.2, 5.2, 5.1], "the_whole_molecule": {"vibrations": "calculated", "entropy_of_adsorption_J_per_mol_K_at_250_C_and_1_bar": -114, "desorption": {"log10_rate_constant_per_second": {"r²SCAN+rVV10": ["at once", "at once", "at once", "at once"], "rev-vdW-DF2": ["at once", "at once", "at once", "at once"], "optB88-vdW": ["at once", "at once", "at once", "at once"]}}, "log10_share_of_sites_taken_if_it_did_not_react": {"r²SCAN+rVV10": [-8.5, -8.8, -9.0, -9.1], "rev-vdW-DF2": [-9.7, -9.8, -9.8, -9.8], "optB88-vdW": [-10.4, -10.3, -10.2, -10.2], "spread": [1.9, 1.5, 1.2, 1.1]}}, "reactions": [{"equation": "C₆H₉* + H₂ → hexyne + H*", "note": "Its path passes through a minimum at -1.17 eV in r²SCAN+rVV10, and its rate includes the wait there, with another state's vibrations standing in for that minimum's.", "vibrations": "calculated", "over_its_transition_state_from_the_bound_molecule": {"log10_prefactor_per_second_at_250_C": 13.5, "log10_rate_constant_per_second": {"rev-vdW-DF2": [6.2, 7.6, 9.3], "optB88-vdW": [7.2, 8.4, 9.2, 9.8]}}, "log10_reverse_rate_constant_per_second": {"r²SCAN+rVV10": [-4.7, -1.0, 1.5, 3.3], "rev-vdW-DF2": [-2.3, 0.9, 3.1, 4.7], "optB88-vdW": [-2.0, 1.1, 3.3, 4.9], "spread": [2.7, 2.1, 1.8, 1.6]}, "desorption_of_its_by_product": {"log10_prefactor_per_second_at_250_C": 20.5, "log10_rate_constant_per_second": {"r²SCAN+rVV10": [-15.3, -8.4, -3.8, -0.5], "rev-vdW-DF2": [-11.1, -5.1, -1.0, 1.9], "optB88-vdW": [-10.1, -4.3, -0.3, 2.5], "spread": [4.1, 3.5, 3.0]}}, "log10_chance_that_a_colliding_molecule_reacts_before_it_leaves": {"r²SCAN+rVV10": [-19.1, -14.6, -11.6, -9.4], "rev-vdW-DF2": [-17.5, -13.3, -10.5, -8.5], "optB88-vdW": [-16.6, -12.6, -9.9, -7.9], "spread": [2.5, 2.0, 1.7, 1.5]}, "log10_rate_per_site_per_second": {"r²SCAN+rVV10": [-17.2, -10.1, -6.4, -4.3], "rev-vdW-DF2": [-13.1, -8.1, -5.3, -3.3], "optB88-vdW": [-11.7, -7.4, -4.7, -2.8], "spread": [5.5, 2.7, 1.7, 1.5]}}]}, "notes_on_the_results": {"doubts": ["The layer is crowded, in that its weakest molecule gains 1.1 eV less than a lone one in r²SCAN+rVV10. Any one molecule's loss can relieve that, so a fast loss may only thin the layer."]}, "run_times": ["r²SCAN+rVV10 relaxation, with the learned potential PET-MAD choosing the steps, 6 runs (149 to 165 atoms): 212 to 326 s each on 16 vCPUs (AMD EPYC).", "r²SCAN+rVV10 single point, with a search for lower electronic states, 15 runs (149 to 165 atoms): 1,245 to 1,929 s each on 16 vCPUs (AMD EPYC, Intel Xeon).", "r²SCAN+rVV10 relaxation of a molecule in the DFT code, with the learned potential PET-MAD choosing the steps, 2 runs (2 to 16 atoms): 15 to 57 s each on 8 vCPUs (AMD EPYC, Intel Xeon).", "r²SCAN+rVV10 single point of a molecule in the DFT code, with a search for lower electronic states, 2 runs (2 to 16 atoms): 15 to 80 s each on 8 vCPUs (AMD EPYC, Intel Xeon).", "search for the step's paths with the learned potential PET-MAD and D3(BJ) (165 atoms): 4,790 s on 32 vCPUs (AMD EPYC).", "r²SCAN+rVV10 search for saddles and their ends in the DFT code, with the learned potential PET-MAD choosing the steps (165 atoms): 4,571 s on 16 vCPUs (AMD EPYC).", "r²SCAN+rVV10 search for saddles and their ends in the DFT code, with the learned potential PET-MAD choosing the steps, 2 runs (165 atoms): 259 to 719 s each on one H200.", "anneals by molecular dynamics, and relaxations with a learned potential, and not DFT (149 atoms): 64 s on one shared H100.", "rev-vdW-DF2 single point of a molecule in the DFT code, with a search for lower electronic states, 2 runs (2 to 16 atoms): 9 to 66 s each on 8 vCPUs (AMD EPYC, Intel Xeon).", "optB88-vdW single point of a molecule in the DFT code, with a search for lower electronic states, 2 runs (2 to 16 atoms): 10 to 41 s each on 8 vCPUs (AMD EPYC, Intel Xeon).", "RPBE single point of a molecule in the DFT code, with a search for lower electronic states, 2 runs (2 to 16 atoms): 5 to 23 s each on 8 vCPUs (AMD EPYC, Intel Xeon).", "rev-vdW-DF2 single point, with a search for lower electronic states, 2 runs (163 to 165 atoms): 776 to 875 s each on 16 vCPUs (AMD EPYC).", "optB88-vdW single point, with a search for lower electronic states, 2 runs (163 to 165 atoms): 671 to 713 s each on 16 vCPUs (AMD EPYC).", "RPBE single point, with a search for lower electronic states, 2 runs (163 to 165 atoms): 787 to 824 s each on 16 vCPUs (AMD EPYC).", "rev-vdW-DF2 single points on 8 structures in the DFT code, with a search for lower electronic states (165 atoms): 5,932 s on 16 vCPUs (AMD EPYC).", "optB88-vdW single points on 8 structures in the DFT code, with a search for lower electronic states (165 atoms): 6,470 s on 16 vCPUs (AMD EPYC).", "RPBE single points on 8 structures in the DFT code, with a search for lower electronic states (165 atoms): 5,635 s on 16 vCPUs (AMD EPYC).", "r²SCAN+rVV10 force constants by finite differences in the DFT code, 8 runs (149 to 165 atoms): 412 to 4,299 s each on 16 vCPUs (AMD EPYC).", "r²SCAN+rVV10 force constants by finite differences in the DFT code, 2 runs (2 to 16 atoms): 29 to 1,238 s each on 8 vCPUs (AMD EPYC, Intel Xeon)."]}